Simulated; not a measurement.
{"formula": "La5Se7", "space_group": "C2/m", "property": "plasma frequency and Fermi velocity", "method": {"name": "r²SCAN+rVV10", "program": "The DFT code and BoltzTraP2 26.3.1", "known_error": "In our tests on 28 metals, its plasma frequencies missed the measured ones by 13% in the median and were mostly too high, most of all in the magnets Fe and FeSn, at 1.7 and 2.6 times the measured."}, "notes": ["BoltzTraP2 interpolated the bands from 482 irreducible k-points. The sums over the Fermi surface are at 300 K, without spin–orbit coupling. The plasma frequency is Drude's, unscreened. All electrons are taken to have one mean free path λ, which isn't calculated. Correlations that make electrons heavier are left out."], "values": {"plasma_frequency_eV": 1.75, "rms_fermi_velocity_1e5_m_per_s": 4.72, "resistivity_times_mean_free_path_1e-16_ohm_m2": 77.0, "lowest_plasma_frequency_eV": 0.84, "highest_plasma_frequency_eV": 2.62, "resistivity_times_mean_free_path_along_best_axis_1e-16_ohm_m2": 36.0, "resistivity_times_mean_free_path_along_worst_axis_1e-16_ohm_m2": 284}, "structure": {"cell": {"a": 14.17, "b": 4.189, "c": 12.566, "beta": 105.29}, "sites": [["La", "2a", 0, 0, 0], ["La", "4i", 0.1129, 0, 0.4217], ["La", "4i", 0.3014, 0, 0.1897], ["Se", "2d", 0, 0.5, 0.5], ["Se", "4i", 0.0429, 0, 0.7845], ["Se", "4i", 0.2608, 0, 0.6497], ["Se", "4i", 0.3404, 0, 0.9496]], "relaxed_in": "r²SCAN+rVV10", "starting_structure": "a calculated one, made by putting other elements into a structure from the Materials Project or the Crystallography Open Database and relaxing it with the learned potential PET-OMat"}, "ground_state": {"method": "r²SCAN+rVV10", "program": "dft", "energy_above_hull_meV_per_atom": 35, "magnetic_order": "none"}, "notes_on_the_results": {"notes": ["The plasma frequency is 2.62 eV along b, 1.29 at 13° from a and 0.84 at 13° from the normal to the ab plane, with a root mean square of 1.75. On their own k-mesh, these sums have 0.16 states per eV and atom at the Fermi level.", "The resistivity times λ is 36.0 × 10⁻¹⁶ Ω m² along b, 130 at 10° from a and 284 at 10° from the normal to the ab plane, with a harmonic mean of 77.0."]}, "run_times": {"this_property": ["r²SCAN+rVV10 single point with band energies, 5 runs (12 atoms, 120 k-points): from 19 s (bands at 64 k-points) to 46 s (bands at 320 k-points) on 16 vCPUs (AMD EPYC), summing to 2.8 min.", "BoltzTraP2, band interpolation and Boltzmann transport, 3 runs (12 atoms, 3 bands): from 2 s (180 irreducible k-points) to 3 s (482 irreducible k-points) on 4 vCPUs (AMD EPYC), summing to 8 s.", "Together these used 46 vCPU-minutes."]}}